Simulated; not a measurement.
{"formula": "C4H5LiO6", "space_group": "P2_1", "property": "piezoelectric response", "method": {"name": "r²SCAN+rVV10, from the Berry phases and stresses of strained cells, the Born charges and the vibrations at Γ, at 0 K, with the response to a field in r²SCAN", "program": "dft", "known_error": "In our tests of r²SCAN on three crystals like wurtzite, d₃₃ was 2 to 20% from the measured one, and a soft crystal's coefficients, or those whose electrons' and atoms' parts largely cancel, can be much further off."}, "notes": ["The H nuclei's zero-point motion is left out, and can change the response greatly where a hydrogen bond is short or a group of atoms turns easily.", "The coefficients are the independent ones of one domain, in Voigt's notation, with x along a and y in the plane of a and b. e is for a held strain, and d for a free crystal. Both change sign in the inverted crystal.", "The remaining notes are on the crystal's structure and ground state.", "The gap in r²SCAN+rVV10 is typically 20 to 30% too narrow, by our tests."], "caution": "Some of these results are doubtful; see the notes after them.", "structure": {"cell": {"a": 5.027, "b": 8.22, "c": 7.407, "beta": 107.7}, "sites": [["Li", "2a", 0.0507, 0, 0.1601], ["H", "2a", 0.0974, 0.2969, 0.1384], ["H", "2a", 0.1414, 0.1765, 0.8701], ["H", "2a", 0.339, 0.7375, 0.6961], ["H", "2a", 0.3904, 0.3762, 0.6383], ["H", "2a", 0.4231, 0.031, 0.7412], ["C", "2a", 0.0151, 0.3651, 0.4764], ["C", "2a", 0.1737, 0.8143, 0.7177], ["C", "2a", 0.3021, 0.9704, 0.8224], ["C", "2a", 0.4992, 0.9221, 0.0161], ["O", "2a", 0.037, 0.7264, 0.8263], ["O", "2a", 0.0756, 0.065, 0.8373], ["O", "2a", 0.0852, 0.9346, 0.414], ["O", "2a", 0.2705, 0.3585, 0.9807], ["O", "2a", 0.2801, 0.3319, 0.5095], ["O", "2a", 0.4227, 0.9458, 0.1601]], "relaxed_in": "r²SCAN+rVV10", "starting_structure": "a measured one from the Crystallography Open Database"}, "values": {"largest_longitudinal_e_C_per_m2": 0.15, "largest_longitudinal_d_pC_per_N": 8.4, "largest_shear_d_pC_per_N": null, "size_of_hydrostatic_d_pC_per_N": 2.1, "largest_longitudinal_g_mV_m_per_N": 254, "largest_thickness_coupling_k2_percent": 1.4, "largest_shear_thickness_coupling_k2_percent": 6.0, "largest_clamped_film_e31f_C_per_m2": 0.19, "largest_harvesting_figure_GPa": 1.0, "e_C_per_m2": {"e14": -0.03, "e16": -0.13, "e21": -0.09, "e22": -0.03, "e23": -0.06, "e25": 0.01, "e34": 0.01, "e36": 0.1}, "d_pC_per_N": null, "elastic_constants_GPa": {"C11": 38.7, "C12": 19.6, "C13": 23.4, "C22": 33.5, "C23": 14.7, "C33": 76.7, "C44": 10.6, "C55": 27.8, "C66": 8.3, "C15": -5.7, "C25": -5.4, "C35": 20.7, "C46": -3.5}}, "ground_state": {"method": "r²SCAN+rVV10", "program": "dft", "energy_above_hull_meV_per_atom": 132, "magnetic_order": "none"}, "notes_on_the_results": {"notes": ["Strain coefficients, for a free crystal, as calculated but too unsure to count: d₁₄ = −8.9, d₁₆ = −19.2, d₂₁ = −2.6, d₂₂ = 0.7, d₂₃ = −0.3, d₂₅ = 0.2, d₃₄ = 5.5 and d₃₆ = 14.5 pC/N.", "The longitudinal e is largest in size along (x, y, z) = (−0.77, 0.60, 0.20), at −0.15 C/m². Of that, +0.01 comes from the electrons with the atoms held, and −0.16 from the atoms' shifts.", "A plate's most nearly longitudinal thickness vibration has a coupling k² of up to 1.4%, with the plate's normal along (x, y, z) = (0.78, 0.61, 0.13). Along it, the static permittivity with the cell held is 3.5, and the stiffness against stretching is 34 GPa. A shear thickness vibration's k² is up to 6.0%, with the normal along (x, y, z) = (−1.00, 0.00, 0.04). Its motion is along (x, y, z) = (0.00, 1.00, 0.00), with an e of 0.13 C/m² in size and a stiffness at zero field of 8.6 GPa. The static permittivity along that normal is 3.5.", "In a film that its substrate holds in the plane, the transverse coefficient e₃₁,f, which is the charge on its faces for a stretch in the plane, is up to 0.19 C/m² in size, with the film's normal along (x, y, z) = (−0.86, 0.45, 0.25). With that normal, e₃₁,f is +0.19 C/m² for a stretch along (x, y, z) = (0.52, 0.74, 0.43), against +0.02 for one across that. Of the +0.19, −0.10 comes from the electrons with the atoms held, and +0.29 from the atoms' shifts. The harvesting figure e₃₁,f²/ε is up to 1.0 GPa, with the normal along (x, y, z) = (−0.85, 0.47, 0.23), where the film's relative permittivity is 3.8.", "The strain coefficients d are too unsure to count one by one, since together they would change by more than a quarter with C₁₁, C₂₂, … C₆₆ each 1 GPa stiffer and the vibrations stiffer by their likely error. Most of that change comes from the vibrations, the lowest of which is at 48 cm⁻¹. So stiffened, the largest shear coefficient would be 15.6 pC/N. The largest longitudinal d is less sensitive, and is 8.4 pC/N in size, with the field along (x, y, z) = (0.82, 0.57, −0.09). A plate's largest voltage coefficient g is less sensitive, and is 254 mV m/N in size, with the field along (x, y, z) = (0.81, 0.58, −0.03). The hydrostatic coefficient, which is the polarisation that an equal pressure on all sides gives, is less sensitive, and is 2.1 pC/N in size. The least principal strain coefficient for a field along the polar axis is too unsure to count as a result, since a small error in the forces would change it by more than a quarter.", "Those oversensitive figures came out as follows: the largest shear coefficient 24.3 pC/N and the least principal strain coefficient −0.7 pC/N."]}, "run_times": {"this_property": ["r²SCAN+rVV10 finite-difference Γ-point phonons with their ground state (32 atoms, 36 k-points): 5.3 min on 16 vCPUs (AMD EPYC).", "r²SCAN DFPT permittivity and Born charges with their ground state (32 atoms, 36 k-points, further k-points of its own for the field's response): 17 s on 16 vCPUs (AMD EPYC).", "r²SCAN+rVV10 single point with Berry-phase polarisation, 9 runs (32 atoms, 60 k-points): 7 to 20 s each on 16 vCPUs (AMD EPYC), summing to 95 s.", "Together these used 1.9 vCPU-hours."]}}